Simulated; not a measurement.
{"formula": "SrYMnS4", "space_group": "P-1", "property": "Bader charges", "method": {"name": "r²SCAN, with Bader's analysis of the density", "program": "our DFT code", "known_error": "In our tests on over 100 crystals, our DFT code's and VASP's mean charges of an element differed by 0.01 e in the median, and by about 0.3 e at most, in perchlorates, where our DFT code's match a calculation with all the electrons."}, "notes": ["Sites are numbered by element in the order of the structure's list, and are given only where an element's atoms differ by 0.05 e or more.", "A Bader charge is not an oxidation state: in a salt it's usually smaller, and in an alloy it also counts how the atoms share the space.", "Our own script averages the atoms' charges, and gives any maximum of the density on a bond between two like atoms of a non-metal or metalloid to those atoms.", "The remaining notes are on the crystal's structure and ground state.", "r²SCAN can choose the wrong magnetic order, or give one to a crystal that really has none."], "caution": "The crystal's structure or ground state is in some doubt; see the notes after the results.", "structure": {"cell": {"a": 6.469, "b": 6.783, "c": 7.981, "alpha": 105.34, "beta": 91.59, "gamma": 103.15}, "sites": [["Sr", "2i", 0.2032, 0.2756, 0.4493], ["Y", "2i", 0.188, 0.2804, 0.9423], ["Mn", "2i", 0.3569, 0.7982, 0.8302], ["S", "2i", 0.0328, 0.5406, 0.7792], ["S", "2i", 0.2321, 0.9785, 0.6529], ["S", "2i", 0.2711, 0.9849, 0.112], ["S", "2i", 0.4938, 0.4932, 0.2179]], "relaxed_in": "r²SCAN", "starting_structure": "a calculated one from the Alexandria database"}, "values": {"mean_charges_e": {"Sr": 1.55, "Y": 2.03, "Mn": 1.26, "S": -1.21}, "charges_of_unlike_sites_e": {"S1": -1.18, "S2": -1.25, "S3": -1.22, "S4": -1.19}, "mean_basin_volumes_Å3": {"Sr": 18.9, "Y": 14.7, "Mn": 11.5, "S": 29.7}}, "ground_state": {"method": "r²SCAN", "program": "our DFT code", "energy_above_hull_meV_per_atom": 86, "magnetic_order": "antiferromagnetic"}, "notes_on_the_results": {"notes": ["The remaining notes are on the crystal's structure and ground state.", "The crystal's relaxation began in space group P2_1/m with 14 atoms in the primitive cell, and didn't keep that symmetry.", "Against the structure on which the magnetic orders were first compared, the lowest one's relaxation strains the crystal by up to 13.9% and shifts atoms by up to 0.69 Å.", "Without a U, the gap in r²SCAN of a compound with moments on an open d shell can be several times too narrow."]}, "run_times": {"this_property": ["Our DFT code, r²SCAN single point with Bader charges (28 atoms, 75 k-points, spin-polarised): 2.5 min on 16 vCPUs (AMD EPYC)."]}}